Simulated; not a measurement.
{"formula": "CaTa4O11", "space_group": "P6_322", "property": "piezoelectric response", "method": {"name": "r²SCAN, from the Berry phases and stresses of strained cells, the Born charges and the vibrations at Γ, at 0 K", "program": "dft", "known_error": "In our tests of r²SCAN on three crystals like wurtzite, d₃₃ was 2 to 20% from the measured one, and a soft crystal's coefficients, or those whose electrons' and atoms' parts largely cancel, can be much further off."}, "notes": ["The coefficients are the independent ones of one domain, in Voigt's notation, with x along a and y in the plane of a and b. e is for a held strain, and d for a free crystal.", "The values leave out spin–orbit coupling.", "The remaining notes are on the crystal's structure and ground state.", "In a wide-gap oxide of Ti, V, Nb, Ta, Mo or W, the gap in r²SCAN is typically 0 to 15% below the measured edge of absorption, by our tests.", "With spin–orbit coupling a gap in r²SCAN is usually too narrow, so it needn't be nearer the real one than the gap without."], "values": {"largest_longitudinal_e_C_per_m2": 0.0, "largest_longitudinal_d_pC_per_N": 0.0, "largest_shear_d_pC_per_N": 3.0, "size_of_hydrostatic_d_pC_per_N": 0.0, "largest_longitudinal_g_mV_m_per_N": 0.0, "largest_thickness_coupling_k2_percent": 0.0, "largest_shear_thickness_coupling_k2_percent": 0.1, "largest_clamped_film_e31f_C_per_m2": 0.27, "largest_harvesting_figure_GPa": 0.3, "e_C_per_m2": {"e14": -0.27}, "d_pC_per_N": {"d14": -3.0}, "elastic_constants_GPa": {"C11": 240, "C12": 198, "C13": 111, "C33": 386, "C44": 91.0}}, "structure": {"cell": {"a": 6.221, "c": 12.287}, "sites": [["Ca", "2c", "1/3", "2/3", 0.25], ["Ta", "2d", "1/3", "2/3", 0.75], ["Ta", "6g", 0.6415, 0, 0], ["O", "4f", "1/3", "2/3", 0.034], ["O", "6g", 0.2457, 0, 0], ["O", "12i", 0.0545, 0.4343, 0.6557]], "relaxed_in": "r²SCAN", "starting_structure": "a measured one from the Crystallography Open Database"}, "ground_state": {"method": "r²SCAN", "program": "dft", "energy_above_hull_meV_per_atom": 0, "magnetic_order": "none"}, "notes_on_the_results": {"notes": ["Its symmetry allows a shear response alone, and no longitudinal one. Of e₁₄, −0.09 comes from the electrons with the atoms held, and −0.18 from the atoms' shifts, to which the vibration at 407 cm⁻¹ (86% O and 13% Ta, by kinetic energy) gives −0.38.", "A plate's most nearly longitudinal thickness vibration has a coupling k² of under 0.1%, however the plate is cut. A shear thickness vibration's k² is up to 0.1%, with the normal along any direction 58° from c.", "In a film that its substrate holds in the plane, the transverse coefficient e₃₁,f, which is the charge on its faces for a stretch in the plane, is up to 0.27 C/m² in size, with the film's normal along any direction normal to c. The harvesting figure e₃₁,f²/ε is up to 0.3 GPa, with the normal along any direction normal to c, where the film's relative permittivity is 31.6.", "The largest shear coefficient of any cut is 3.0 pC/N in size, with the field along any direction normal to c, and the shear in the plane normal to the field. The crystal isn't polar, so an equal pressure on all sides gives no polarisation."]}, "run_times": {"this_property": ["r²SCAN DFPT Γ-point phonons, permittivity and Born charges with their ground state (32 atoms, 32 k-points, 32-point k-mesh for the field's response in a reduced basis): 2.0 min on one H100 GPU.", "r²SCAN single point with Berry-phase polarisation, 5 runs (32 atoms, 32 k-points): 57 to 89 s each on 4 vCPUs (AMD EPYC), summing to 5.8 min.", "Together these used 23 vCPU-minutes and 2.0 min of an H100."]}}